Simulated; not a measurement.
{"material": "amorphous Si₄O₅N₂", "defect": "interstitial Cu", "method": "These results are calculated by density functional theory, in the hybrid HSE06 unless a key names another functional. The film is modelled by 6 periodic cells, with no surface, which were chosen from 32 for a low energy, a wide gap and few dangling bonds. First learned NEP potentials quenched them from the melt at about 4 K/ps and a chosen density, with springs against gas molecules, and the learned PET-MAD-S 1.6 annealed those. r²SCAN then aged each by keeping whichever of over 100 local disturbances lowered it, and r²SCAN+rVV10 relaxed it to zero stress. Plain r²SCAN then relaxed its atoms once more. Each site is a random hollow of a cell. The film only relaxes about the defect, and isn't melted or annealed with it, so an impurity that was there during growth may be bonded otherwise. The search can move the defect by a bond or more, and to another place at each charge. Our plane-wave PAW DFT code relaxed each charge at fixed volume and spin, first in r²SCAN (500 eV) from distorted starts and from the neighbouring charges' structures, and then in HSE06 (450 eV) from the best of those, at the k-point (¼, ¼, ¼), with Γ too for the band edges. Spin–orbit coupling and zero-point motion are left out. Charged cells have Kumagai and Oba's correction, and vertical levels that of Gake et al., both in our own code, with the film's dielectric constants from perturbation theory in r²SCAN, at Γ in one to three of its cells.", "known_error": "In our tests, mostly on vacancies, H and main-group guests in oxides and nitrides, a site's thermodynamic level in HSE06 moved by 0.05 eV in VASP at the same structures (root mean square), by 0.2 in a cell four times as large, and by 0.2 with 60% more starts, which moved a mean of six sites by 0.1. Most hardly moved, and a few by 1 eV or more. Those starts moved HSE06's vertical levels by 0.4 eV, and formation energies in both HSE06 and r²SCAN by 0.2, apart from two sites in Si₃N₄. Where we compared them, HSE06's gaps of such cells lay from about 1.5 eV under measured ones (SiO₂ and AlN) to about 1 over (Nb₂O₅), so whether a level near an edge is in a real film's gap isn't settled.", "check_against_measurements": "We found no measured level of an identified defect in an amorphous nitride. In HSE06, eleven vertical levels in amorphous oxides were 0.9 eV from measured absorption, photoemission and detrapping energies (root mean square), which misses our bar of 0.6, though an absorption also has the attraction that these leave out. The error in a change was 1.2 eV, against 2.1 for predicting none. HSE06's thermodynamic levels in two silicate glasses failed against redox potentials in melts: under 80% of pairs were in order, and changes were worse than predicting none. A melt compensates each charge and these cells don't, and the errors follow the defect's charge, by about 1 eV for each unit.", "warnings": ["Some of these results are doubtful; see the notes after them."], "definitions": "A level is the Fermi level at which two relaxed charges are equal in energy, whatever barrier lies between them. A vertical level keeps the atoms of its first charge, and has no attraction between electron and hole. Each method's edges are its own highest filled and lowest empty levels of the same cell with nothing added. They can be tail states, and they and the film's own traps can lie on the miscoordinated atoms that a fast quench leaves. U is the level at which a charge gains an electron less that at which it loses one. It is given only at sites where every carrier is on or beside the defect, and the spin on the Cu changes in both steps with no bond between anions made or broken, so its mean needn't be the difference of the mean levels. A carrier counts as spread if under about half of it lies in a sphere of 15 atoms' volume. So small a cell can't hold a shallow, hydrogen-like state. A state with no unpaired electron is spin-restricted. Each method has its own state of each charge, which is the lowest that it found, except that one with a spread carrier has to be 0.7 eV lower to count, and one with a carrier trapped elsewhere 0.5 eV. Charges that weren't tried can be lower, as the film itself can trap further carriers. A bond is any contact within 0.45 Å of the covalent radii's sum that no third atom bridges at over 80°. Formation energies have the Fermi level at the method's own valence edge, and exchange atoms with fcc Cu. They leave out what the glass itself gained, where undoing the defect shows a gain. If the Cu held all the change, its formal valence would be the charge. An atom's spin or share is that in its Voronoi cell.", "charges_tried": ["+2", "+1", "0", "−1"], "charges_left_out_as_too_large_for_the_cell": ["+3"], "site": "5 of 6", "place_angstrom": [11.32, 8.99, 1.76], "the_host_cells_atoms_by_number_of_bonds_in_r2scan": {"N": {"2": 1, "3": 19}, "O": {"2": 49, "3": 1}, "Si": {"4": 40}}, "structure_before_relaxing_made_from_the_r2scan_host": {"lattice_angstrom": [[11.436, -0.091, 0.064], [-0.092, 11.406, 0.148], [0.065, 0.148, 11.152]], "positions_angstrom": {"N1": [10.45, 8.49, 7.92], "N2": [9.74, 11.21, 1.17], "N3": [2.96, 6.52, 1.05], "N4": [5.6, 7.33, 1.32], "N5": [2.16, 5.39, 9.82], "N6": [3.51, 3.82, 0.92], "N7": [4.33, 5.38, 3.16], "N8": [11.22, 1.05, 9.98], "N9": [2.45, 9.31, 1.1], "N10": [0.33, 5.61, 5.06], "N11": [7.03, 7.51, 9.93], "N12": [4.31, 1.19, 1.29], "N13": [8.2, 6.93, 7.5], "N14": [7.2, 0.73, 1.1], "N15": [5.28, 9.98, 1.99], "N16": [6.26, 11.31, 6.02], "N17": [2.19, 2.65, 9.19], "N18": [9.1, 6.66, 4.91], "N19": [1.09, 6.95, 7.54], "N20": [9.8, 6.37, 9.81], "O21": [4.19, 5.6, 5.84], "O22": [6.23, 3.07, 0.58], "O23": [2.22, 8.06, 9.94], "O24": [4.86, 5.73, 10.52], "O25": [0.94, 4.33, 7.57], "O26": [7.29, 8.11, 3.23], "O27": [6.69, 2.39, 7.07], "O28": [11.41, 8.08, 5.4], "O29": [8.11, 5.45, 2.86], "O30": [5.93, 6.0, 7.82], "O31": [3.61, 6.83, 8.09], "O32": [10.62, 11.05, 7.28], "O33": [7.74, 1.95, 4.75], "O34": [1.38, 9.65, 6.94], "O35": [5.77, 0.77, 3.4], "O36": [5.89, 3.79, 4.95], "O37": [8.21, 4.31, 6.11], "O38": [3.22, 10.98, 3.24], "O39": [0.96, 0.05, 1.4], "O40": [11.27, 3.72, 9.96], "O41": [10.38, 4.05, 3.48], "O42": [2.35, 0.18, 10.29], "O43": [8.47, 3.08, 1.95], "O44": [10.83, 7.11, 2.96], "O45": [11.01, 2.24, 1.1], "O46": [3.73, 8.16, 3.11], "O47": [1.71, 4.38, 3.02], "O48": [0.44, 7.33, 0.61], "O49": [10.23, 5.76, 7.17], "O50": [0.22, 10.03, 10.8], "O51": [4.71, 2.51, 9.94], "O52": [1.6, 0.58, 7.84], "O53": [6.08, 8.7, 7.55], "O54": [3.87, 2.71, 3.37], "O55": [4.31, 1.54, 7.54], "O56": [10.2, 5.16, 1.26], "O57": [7.99, 11.05, 3.52], "O58": [0.58, 2.87, 4.9], "O59": [8.27, 10.01, 7.29], "O60": [7.67, 9.54, 1.24], "O61": [1.11, 0.33, 5.26], "O62": [4.05, 4.14, 7.96], "O63": [9.16, 7.47, 0.86], "O64": [9.38, 10.39, 9.61], "O65": [6.46, 6.28, 4.73], "O66": [7.49, 5.68, 11.44], "O67": [6.15, 11.28, 8.44], "O68": [10.83, 0.9, 3.4], "O69": [8.9, 2.52, 10.7], "O70": [1.83, 1.58, 3.05], "Si71": [0.71, 1.43, 4.19], "Si72": [5.82, 1.01, 7.18], "Si73": [3.29, 4.06, 2.65], "Si74": [7.16, 3.13, 5.7], "Si75": [1.98, 7.77, 0.42], "Si76": [6.14, 6.56, 11.08], "Si77": [6.46, 8.71, 1.93], "Si78": [10.53, 6.76, 1.38], "Si79": [0.43, 4.24, 4.03], "Si80": [8.2, 10.95, 1.85], "Si81": [5.21, 5.24, 4.64], "Si82": [10.77, 6.86, 4.54], "Si83": [9.67, 10.0, 8.05], "Si84": [0.43, 5.59, 6.76], "Si85": [7.76, 6.69, 3.84], "Si86": [3.83, 2.69, 8.61], "Si87": [10.4, 10.98, 10.72], "Si88": [9.7, 7.01, 8.34], "Si89": [2.21, 6.85, 8.86], "Si90": [10.54, 2.49, 10.7], "Si91": [0.77, 11.15, 6.87], "Si92": [4.67, 2.62, 0.38], "Si93": [5.69, 0.29, 1.81], "Si94": [3.62, 9.64, 2.38], "Si95": [8.71, 5.83, 6.33], "Si96": [0.4, 8.38, 6.9], "Si97": [3.38, 1.22, 2.77], "Si98": [1.27, 4.06, 9.17], "Si99": [7.68, 2.35, 0.74], "Si100": [6.68, 10.19, 7.3], "Si101": [4.44, 5.62, 7.44], "Si102": [7.05, 0.5, 4.37], "Si103": [8.53, 6.79, 10.74], "Si104": [6.75, 7.35, 8.24], "Si105": [4.18, 6.84, 2.22], "Si106": [1.48, 10.52, 0.4], "Si107": [1.43, 1.13, 9.33], "Si108": [9.27, 4.42, 2.36], "Si109": [3.35, 5.38, 11.11], "Si110": [11.04, 0.76, 1.8], "Cu111": [11.32, 8.99, 1.76]}}, "gap_in_hse06_ev": 5.08, "gap_in_r2scan_ev": 4.14, "levels": [{"charges": "+2/+1", "above_valence_edge_in_hse06_ev": -0.56, "below_conduction_edge_in_hse06_ev": 5.65, "above_valence_edge_in_r2scan_ev": -0.92, "notes_on_hse06": ["Here it lies below the valence edge, so charge +2 is at best metastable."]}, {"charges": "+1/0", "above_valence_edge_in_hse06_ev": 2.92, "below_conduction_edge_in_hse06_ev": 2.17, "above_valence_edge_in_r2scan_ev": 2.06}, {"charges": "0/−1", "above_valence_edge_in_hse06_ev": 2.56, "below_conduction_edge_in_hse06_ev": 2.52, "above_valence_edge_in_r2scan_ev": 1.9}, {"charges": "+1/−1", "above_valence_edge_in_hse06_ev": 2.74, "below_conduction_edge_in_hse06_ev": 2.34, "above_valence_edge_in_r2scan_ev": 1.98}], "vertical_levels": [{"from_charge": "+2", "to_charge": "+1", "above_valence_edge_in_hse06_ev": 0.41, "below_conduction_edge_in_hse06_ev": 4.67}, {"from_charge": "+1", "to_charge": "+2", "above_valence_edge_in_hse06_ev": -1.45, "below_conduction_edge_in_hse06_ev": 6.53, "notes_on_hse06": ["Here it lies within the valence band."]}, {"from_charge": "0", "to_charge": "+1", "above_valence_edge_in_hse06_ev": 0.08, "below_conduction_edge_in_hse06_ev": 5.0}, {"from_charge": "0", "to_charge": "−1", "above_valence_edge_in_hse06_ev": 4.35, "below_conduction_edge_in_hse06_ev": 0.74}, {"from_charge": "−1", "to_charge": "0", "above_valence_edge_in_hse06_ev": 0.64, "below_conduction_edge_in_hse06_ev": 4.44}], "u_by_charge_in_hse06_ev": {"+1": 3.48, "0": -0.35}, "states_in_hse06": [{"charge": "+2", "unpaired_electrons": 1, "carriers": "on or beside the defect", "formation_energy_in_r2scan_ev": 1.84, "correction_included_in_hse06_ev": 1.78, "bonds_of_the_added_Cu": "O at 1.95, N at 1.95, N at 2.01 Å", "atoms_with_most_spin": [{"atom": "Cu111", "spin": 0.59}, {"atom": "N13", "spin": 0.2, "from_the_added_atom_angstrom": 2.0, "bonds": "Si at 1.74, Si at 1.76, Si at 1.79, Cu at 2.01 Å"}], "other_minima": [{"uncorrected_energy_over_this_in_hse06_ev": 0.11, "unpaired_electrons": 1}], "unpaired_electrons_tried_in_either_method": [1], "starts": {"HSE06": 2, "r²SCAN": 22}, "largest_force_ev_per_angstrom": 0.038, "relaxed_positions_of_atoms_that_moved_over_0.15_angstrom": {"N18": [9.06, 6.81, 4.96], "N20": [9.69, 6.28, 9.75], "Cu111": [8.67, 8.4, 6.03]}}, {"charge": "+1", "unpaired_electrons": 0, "carriers": "on or beside the defect", "lowest_of_the_charges_tried_at_fermi_levels": "below 2.74 eV", "formation_energy_in_r2scan_ev": 0.92, "correction_included_in_hse06_ev": 0.52, "bonds_of_the_added_Cu": "O at 2.01, N at 2.02, N at 2.45 Å", "other_minima": [{"uncorrected_energy_over_this_in_hse06_ev": 0.12, "unpaired_electrons": 0}], "unpaired_electrons_tried_in_either_method": [0, 2], "starts": {"HSE06": 2, "r²SCAN": 24}, "largest_force_ev_per_angstrom": 0.014, "relaxed_positions_of_atoms_that_moved_over_0.15_angstrom": {"Cu111": [8.71, 8.6, 5.78]}}, {"charge": "0", "unpaired_electrons": 1, "carriers": "on or beside the defect", "formation_energy_in_r2scan_ev": 2.98, "bonds_of_the_added_Cu": "O at 1.79, Si at 2.25, O at 2.26 Å", "atoms_with_most_spin": [{"atom": "Cu111", "spin": 0.48}, {"atom": "Si102", "spin": 0.23, "from_the_added_atom_angstrom": 2.2, "bonds": "O at 1.63, O at 1.66, N at 1.73, Cu at 2.25 Å"}, {"atom": "O57", "spin": 0.12, "from_the_added_atom_angstrom": 1.8, "bonds": "Si at 1.58, Cu at 1.79 Å"}], "unpaired_electrons_tried_in_either_method": [1], "starts": {"HSE06": 1, "r²SCAN": 24}, "largest_force_ev_per_angstrom": 0.03, "relaxed_positions_of_atoms_that_moved_over_0.15_angstrom": {"N1": [10.42, 8.55, 7.77], "N2": [9.8, 11.14, 0.83], "N8": [11.26, 1.08, 9.77], "N12": [4.46, 1.18, 1.34], "N14": [7.33, 0.62, 1.22], "N16": [5.92, 11.45, 6.34], "O21": [4.14, 5.83, 5.86], "O22": [6.34, 2.98, 0.63], "O26": [7.3, 8.04, 3.09], "O27": [6.59, 2.54, 7.34], "O32": [10.64, 11.05, 6.99], "O33": [7.52, 2.05, 5.0], "O35": [5.85, 0.66, 3.51], "O36": [5.71, 3.9, 5.2], "O37": [8.09, 4.42, 6.23], "O39": [0.99, -0.04, 1.24], "O42": [2.41, 0.21, 10.13], "O45": [11.04, 2.13, 1.0], "O50": [0.33, 10.04, 10.51], "O51": [4.71, 2.73, 10.02], "O52": [1.58, 0.66, 7.67], "O53": [6.1, 8.85, 7.74], "O55": [4.25, 1.57, 7.8], "O57": [8.75, 10.33, 3.05], "O59": [8.23, 10.16, 7.05], "O60": [7.55, 9.42, 0.88], "O61": [1.21, 0.27, 5.08], "O64": [9.42, 10.46, 9.36], "O67": [6.33, 11.42, 8.7], "O68": [10.88, 0.79, 3.23], "O70": [1.85, 1.58, 2.86], "Si71": [0.75, 1.37, 4.01], "Si72": [5.77, 1.14, 7.52], "Si74": [7.0, 3.25, 5.93], "Si80": [8.35, 10.68, 1.57], "Si83": [9.67, 10.06, 7.81], "Si86": [3.8, 2.84, 8.71], "Si87": [10.5, 10.98, 10.44], "Si91": [0.82, 11.16, 6.7], "Si93": [5.82, 0.24, 1.91], "Si99": [7.77, 2.23, 0.78], "Si100": [6.63, 10.35, 7.48], "Si102": [6.87, 0.54, 4.77], "Si106": [1.54, 10.49, 0.21], "Si107": [1.47, 1.16, 9.19], "Si110": [11.04, 0.62, 1.63], "Cu111": [8.43, 10.43, 4.81]}}, {"charge": "−1", "unpaired_electrons": 0, "carriers": "on or beside the defect", "lowest_of_the_charges_tried_at_fermi_levels": "above 2.74 eV", "formation_energy_in_r2scan_ev": 4.88, "correction_included_in_hse06_ev": 0.14, "bonds_of_the_added_Cu": "O at 1.81, Si at 2.12 Å", "other_minima": [{"uncorrected_energy_over_this_in_hse06_ev": 0.27, "unpaired_electrons": 0}], "unpaired_electrons_tried_in_either_method": [0], "starts": {"HSE06": 2, "r²SCAN": 27}, "largest_force_ev_per_angstrom": 0.032, "relaxed_positions_of_atoms_that_moved_over_0.15_angstrom": {"N1": [10.36, 8.53, 7.77], "N2": [9.85, 11.26, 0.81], "N8": [11.29, 1.1, 9.76], "N12": [4.5, 1.15, 1.34], "N14": [7.43, 0.57, 1.4], "N16": [5.81, 11.43, 6.4], "O21": [4.12, 5.91, 5.85], "O22": [6.38, 2.9, 0.64], "O26": [7.32, 8.0, 3.07], "O27": [6.56, 2.51, 7.38], "O32": [10.6, 11.06, 7.1], "O33": [7.31, 2.02, 4.97], "O35": [5.49, 0.7, 3.54], "O36": [5.64, 3.95, 5.31], "O37": [8.07, 4.36, 6.21], "O39": [1.09, 0.06, 1.25], "O42": [2.46, 0.22, 10.12], "O43": [8.62, 3.0, 1.97], "O45": [11.11, 2.2, 0.98], "O50": [0.38, 10.08, 10.57], "O51": [4.73, 2.76, 10.02], "O52": [1.6, 0.67, 7.67], "O53": [6.02, 8.81, 7.75], "O54": [4.04, 2.77, 3.41], "O55": [4.2, 1.61, 7.81], "O57": [9.22, 10.0, 2.9], "O59": [8.14, 10.16, 7.27], "O60": [7.59, 9.43, 0.88], "O61": [1.15, 0.23, 5.13], "O64": [9.46, 10.41, 9.45], "O67": [6.21, 11.4, 8.77], "O68": [11.0, 0.9, 3.22], "O70": [2.1, 1.53, 3.07], "Si71": [0.86, 1.37, 4.06], "Si72": [5.71, 1.12, 7.56], "Si74": [6.92, 3.22, 5.96], "Si80": [8.5, 10.6, 1.62], "Si81": [5.14, 5.37, 4.71], "Si83": [9.61, 10.05, 7.88], "Si86": [3.79, 2.88, 8.72], "Si87": [10.55, 11.01, 10.46], "Si93": [5.85, 0.2, 1.93], "Si97": [3.7, 1.16, 2.92], "Si99": [7.82, 2.17, 0.84], "Si100": [6.55, 10.33, 7.54], "Si101": [4.37, 5.75, 7.44], "Si102": [6.71, 0.46, 4.77], "Si106": [1.61, 10.54, 0.24], "Si107": [1.5, 1.17, 9.19], "Si110": [11.12, 0.7, 1.62], "Cu111": [8.12, 10.54, 4.23]}}], "notes_on_the_results": {"warnings": ["HSE06 often shares a hole between two O in silica, as at five of our six sites of Al there, where spin resonance finds it on one."]}}